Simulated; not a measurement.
{"formula": "La3AlSi2", "space_group": "Pnma", "property": "magnetic moments under pressure", "method": {"name": "r²SCAN, from cells of slightly less and more volume with the shape and atoms relaxed, at 0 K", "program": "dft", "known_error": "In our tests of r²SCAN on three strongly magnetic metals, the net moment's fall with pressure was within 12% of the measured one in two of them, but three times too small in YFe₂, and in 29 crystals whose d ln m/d ln V was 1 or more, another meta-GGA found no magnetic order in half, and typically differed by a factor of two in the rest."}, "notes": ["The remaining notes are on the crystal's structure and ground state.", "r²SCAN can give a metal moments that are too large, or that the real one lacks, and can choose the wrong order."], "caution": "The crystal's structure or ground state is in some doubt; see the notes after the results.", "structure": {"cell": {"a": 12.278, "b": 4.293, "c": 12.354}, "sites": [["La", "4c", 0.0629, 0.25, 0.1145], ["La", "4c", 0.1899, 0.25, 0.7962], ["La", "4c", 0.3803, 0.25, 0.0622], ["Al", "4c", 0.1374, 0.25, 0.3653], ["Si", "4c", 0.3035, 0.25, 0.4846], ["Si", "4c", 0.4613, 0.25, 0.8179]], "relaxed_in": "r²SCAN", "starting_structure": "a calculated one from the Alexandria database"}, "values": {"log_moment_slope_with_log_volume": 2.63, "hydrostatic_bulk_modulus_GPa": 50.3}, "ground_state": {"method": "r²SCAN", "program": "dft", "energy_above_hull_meV_per_atom": 32, "magnetic_order": "antiferromagnetic", "kind_of_order_is_decided_in_this_method": false}, "notes_on_the_results": {"notes": ["With 2% less and more volume (steps of 0.02 in ln V), and the shape and atoms relaxed, in the same magnetic order, the pressure changes by +1.03 and −0.98 GPa, which is a bulk modulus of 50.3 GPa. Each 1% of volume changes a by 0.21%, b by 0.24% and c by 0.55%.", "The integral of the spin density's size, which is 0.20 μB per atom, changes by −4.79% when squeezed and by +5.74% when stretched, so d ln m/d ln V is 2.63.", "The remaining notes are on the crystal's structure and ground state.", "The magnetic order is undecided, since the lowest states are too close to rank with confidence."]}, "run_times": {"this_property": ["r²SCAN relaxation in a fixed cell, 6 runs (24 atoms, 144 k-points, spin-polarised): from 3.5 min (5 steps) to 13 min (4 steps) on 16 vCPUs, summing to 39 min."]}}